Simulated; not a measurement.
{"material": "amorphous Si₈₁Ba₁₉ oxide", "family": "silicate glasses and oxynitrides", "design": {"base": "Si", "second": "Ba", "second_percent": 19, "third": null, "third_percent": 0, "fourth": null, "fourth_percent": 0, "nitrogen": 0}, "nominal_atomic_percent": {"Ba": 6.76, "O": 64.41, "Si": 28.83}, "method": "One cell of this glass, which learned potentials quenched from the melt and DFT then relaxed. One cell's values scatter about the glass's. Springs kept the hot anions from pairing. So fast a quench leaves more disorder than a real glass has, and the composition may really crystallise or unmix. VASP then calculated the cells in r²SCAN+rVV10 at one k-point, without spin. A cell counts as relaxed if no force is over 0.15 eV/Å. A learned potential proposes how the ions follow a strain or a field, and directions in which it slides are pinned. That can leave one cell's modulus a fifth too high. The moduli are Voigt's averages, an upper bound. Neighbours are counted within 1.32 times the cation's usual distance to its three nearest anions, and their means are over the cations. The mean bond length averages each kind of bond's median. The formation energy is from the elements' crystals and molecules, whose runs had their own cutoff and k-meshes, with no correction. The electrons' responses are plain r²SCAN's. The spectrum is of independent electrons on a finer mesh, with the empty bands raised by HSE06's shift. Tauc's line is fitted where α is 30,000 to 200,000 per cm, and no gap is given where it ends well below the cells' lowest transitions. The index is at 633 nm, from ε∞ in a finite field, with that spectrum's dispersion.", "check_against_measurements": {"summary": "Against measurements on dense films and bulk glasses of oxides and oxynitrides, this method's mean error, and its root-mean-square error in a change, were: density 1% low and 5% (45 cases); Young's modulus 18% low and 21% (29 cases); index 1% high and 3% (34 cases); dielectric constant κ 3% low and 37% (76 cases); Tauc gap 13% low and 23% (31 cases, and 1 with no value). Over amorphous materials of all sorts, they were 1% high and 2% for 50 bond lengths, and 1% high and 13% for 53 coordination numbers. No formation energy or thermal conductivity was compared.", "properties": {"density": {"bar": "met", "least_change_taken_as_resolved": "12%"}, "Young's modulus": {"bar": "missed, with an error in a change of 21% (23% among films), against a bar of 11% and 64% for predicting no change", "least_change_taken_as_resolved": "26%"}, "refractive index": {"bar": "missed, with an error in a change of 4.1% among films, against a bar of 3.5% and 19% for predicting no change", "least_change_taken_as_resolved": "7%"}, "dielectric constant κ": {"bar": "missed, with an error in a change of 37% (45% among films), against a bar of 15% and 90% for predicting no change", "least_change_taken_as_resolved": "57%"}, "Tauc gap": {"bar": "missed, with an error in a change of 23%, against a bar of 9% and 39% for predicting no change", "least_change_taken_as_resolved": "26%"}, "mean bond length": {"bar": "missed, with an error in a change of 2.7% among films, against a bar of 2% and 22% for predicting no change", "least_change_taken_as_resolved": "4%"}, "mean coordination number": {"bar": "missed, with an error in a change of 13% (15% among films), against a bar of 10% and 69% for predicting no change", "least_change_taken_as_resolved": "17%"}}}, "atoms_in_the_cell": {"Ba": 6, "O": 64, "Si": 29}, "density_g_per_cm3": 2.817, "youngs_modulus_gpa": 56.741, "mean_coordination": 4.571, "mean_bond_length_angstrom": 1.968, "formation_energy_ev_per_atom": -3.033, "static_dielectric_constant": 5.685, "refractive_index": 1.523, "tauc_gap_ev": 6.164, "bulk_modulus_gpa": 35.32, "shear_modulus_gpa": 23.023, "electronic_dielectric_constant": 2.288, "hse06_gap_between_levels_at_gamma_ev": 4.751, "failures": [], "structure_from_the_learned_potential": {"cubic_cell_side_angstrom": 11.639, "positions_angstrom": {"Ba": [[10.171, 2.09, 9.22], [7.623, 4.024, 11.544], [8.665, 8.124, 5.649], [4.438, 4.934, 2.267], [2.46, 4.545, 9.857], [5.875, 0.744, 9.172]], "O": [[11.31, 10.355, 3.33], [2.219, 9.118, 8.058], [8.193, 5.684, 6.379], [2.933, 2.244, 7.4], [6.228, 4.371, 4.588], [6.414, 11.436, 6.536], [7.558, 4.059, 8.427], [6.236, 8.14, 5.202], [5.655, 6.375, 0.785], [5.36, 8.201, 2.68], [2.557, 0.037, 8.656], [9.876, 6.202, 11.38], [0.506, 8.111, 2.153], [9.994, 4.883, 8.3], [10.084, 3.638, 11.352], [5.668, 5.793, 9.262], [4.347, 9.959, 6.859], [1.299, 2.242, 9.572], [2.734, 8.376, 0.97], [8.305, 2.636, 4.214], [8.231, 0.569, 8.156], [3.987, 3.168, 5.115], [5.358, 3.247, 9.562], [10.693, 1.478, 5.139], [7.786, 9.584, 7.881], [1.396, 6.04, 5.098], [4.08, 0.624, 5.679], [9.951, 11.385, 10.705], [3.071, 9.9, 10.451], [9.685, 8.84, 2.053], [6.61, 3.525, 2.211], [10.58, 6.511, 4.071], [2.134, 9.56, 3.489], [8.447, 5.092, 3.275], [3.781, 7.355, 10.342], [5.19, 10.382, 4.303], [0.499, 1.161, 7.332], [7.485, 9.56, 3.304], [8.979, 10.697, 5.892], [5.227, 4.388, 7.103], [10.556, 3.936, 4.358], [10.37, 8.802, 10.942], [7.547, 10.269, 10.373], [5.105, 9.012, 0.238], [9.268, 3.165, 6.602], [0.026, 10.346, 0.784], [8.454, 7.72, 9.678], [7.447, 8.337, 0.995], [10.962, 6.671, 6.632], [10.707, 5.0, 1.91], [8.327, 10.889, 1.123], [0.888, 11.043, 5.476], [7.752, 1.228, 10.984], [0.778, 5.105, 11.54], [1.03, 5.252, 8.094], [4.215, 7.407, 7.789], [1.732, 1.805, 5.109], [2.963, 8.056, 5.68], [0.284, 8.489, 5.092], [0.555, 10.371, 9.77], [4.061, 5.69, 5.012], [11.021, 7.108, 9.153], [2.789, 7.034, 3.205], [5.995, 8.443, 9.392]], "Si": [[10.079, 5.128, 3.357], [8.213, 9.46, 1.87], [3.454, 8.651, 7.092], [11.076, 10.23, 10.923], [5.899, 7.903, 1.159], [8.707, 4.568, 7.316], [6.039, 9.025, 3.931], [8.009, 11.076, 7.048], [7.406, 3.845, 3.554], [5.056, 10.976, 5.795], [2.091, 8.305, 2.435], [11.17, 9.415, 2.023], [0.468, 0.957, 5.708], [0.024, 6.891, 5.216], [2.835, 6.714, 4.821], [0.777, 9.871, 4.394], [11.261, 5.919, 8.067], [1.8, 1.461, 8.316], [9.691, 2.762, 5.084], [4.969, 7.235, 9.201], [4.943, 4.414, 5.54], [5.946, 4.331, 8.567], [3.647, 8.67, 11.32], [8.363, 11.427, 11.221], [7.515, 9.003, 9.351], [2.067, 10.243, 9.217], [10.887, 4.923, 0.262], [9.932, 7.391, 10.3], [3.189, 1.946, 5.809]]}}, "structure_relaxed_by_dft": {"cubic_cell_side_angstrom": 11.62, "positions_angstrom": {"Ba": [[10.157, 2.107, 9.22], [7.581, 4.049, 11.524], [8.65, 8.107, 5.656], [4.41, 4.868, 2.286], [2.468, 4.552, 9.853], [5.872, 0.763, 9.122]], "O": [[11.293, 10.342, 3.329], [2.213, 9.103, 8.034], [8.171, 5.665, 6.367], [2.942, 2.249, 7.403], [6.224, 4.374, 4.584], [6.438, 11.419, 6.487], [7.548, 4.026, 8.418], [6.214, 8.108, 5.212], [5.639, 6.323, 0.776], [5.347, 8.148, 2.681], [2.555, 0.042, 8.652], [9.827, 6.195, 11.354], [0.499, 8.094, 2.15], [9.964, 4.888, 8.309], [10.045, 3.635, 11.333], [5.704, 5.799, 9.244], [4.364, 9.951, 6.867], [1.31, 2.251, 9.582], [2.721, 8.347, 0.96], [8.291, 2.634, 4.219], [8.233, 0.582, 8.129], [3.986, 3.179, 5.119], [5.332, 3.255, 9.565], [10.687, 1.476, 5.126], [7.775, 9.584, 7.847], [1.397, 6.035, 5.103], [4.095, 0.633, 5.676], [9.924, 11.377, 10.693], [3.061, 9.866, 10.43], [9.665, 8.83, 2.045], [6.588, 3.51, 2.212], [10.555, 6.512, 4.069], [2.132, 9.546, 3.478], [8.433, 5.084, 3.26], [3.781, 7.323, 10.319], [5.158, 10.337, 4.294], [0.508, 1.169, 7.334], [7.459, 9.529, 3.306], [9.024, 10.683, 5.882], [5.224, 4.387, 7.104], [10.543, 3.937, 4.349], [10.336, 8.795, 10.922], [7.534, 10.255, 10.344], [5.099, 8.972, 0.244], [9.273, 3.159, 6.599], [0.029, 10.332, 0.779], [8.438, 7.714, 9.631], [7.435, 8.297, 0.997], [10.936, 6.656, 6.63], [10.697, 5.004, 1.899], [8.288, 10.865, 1.118], [0.9, 11.025, 5.479], [7.717, 1.235, 10.957], [0.753, 5.124, 11.484], [1.025, 5.212, 8.068], [4.207, 7.384, 7.765], [1.741, 1.805, 5.105], [2.963, 8.066, 5.659], [0.286, 8.479, 5.096], [0.543, 10.354, 9.742], [4.063, 5.698, 5.012], [11.016, 7.1, 9.146], [2.783, 7.018, 3.199], [5.972, 8.45, 9.359]], "Si": [[10.065, 5.129, 3.345], [8.186, 9.435, 1.87], [3.459, 8.643, 7.076], [11.05, 10.222, 10.9], [5.889, 7.85, 1.16], [8.694, 4.553, 7.311], [6.015, 8.981, 3.931], [8.026, 11.069, 7.018], [7.394, 3.837, 3.549], [5.064, 10.957, 5.781], [2.087, 8.285, 2.427], [11.15, 9.402, 2.02], [0.473, 0.958, 5.711], [0.02, 6.882, 5.216], [2.834, 6.714, 4.816], [0.779, 9.858, 4.394], [11.244, 5.904, 8.062], [1.807, 1.47, 8.321], [9.684, 2.758, 5.076], [4.969, 7.223, 9.175], [4.944, 4.427, 5.54], [5.942, 4.326, 8.563], [3.642, 8.637, 11.298], [8.333, 11.416, 11.202], [7.496, 9.0, 9.314], [2.062, 10.224, 9.198], [10.85, 4.925, 0.251], [9.906, 7.383, 10.275], [3.196, 1.951, 5.812]]}}, "run_times": ["melt and quench on the learned potential PET-MAD-S 1.6 (with VASP's single points, to correct its pressure), 6 runs (99 to 101 atoms): 5,022 to 6,612 s each on 4 vCPUs (AMD EPYC).", "r²SCAN+rVV10 relaxation in VASP, 6 runs (99 to 101 atoms): 359 to 1,513 s each on 16 vCPUs (AMD EPYC, Intel Xeon).", "r²SCAN response to a field in VASP, 4 runs (99 to 101 atoms): 943 to 3,124 s each on 16 vCPUs (AMD EPYC, Intel Xeon).", "r²SCAN+rVV10 force constants in VASP, 4 runs (99 to 101 atoms): 299 to 1,039 s each on 16 vCPUs (AMD EPYC, Intel Xeon).", "r²SCAN+rVV10 elastic constants in VASP, 6 runs (99 to 101 atoms): 711 to 1,891 s each on 16 vCPUs (AMD EPYC, Intel Xeon).", "HSE06 levels in VASP, 4 runs (99 to 101 atoms): 129 to 239 s each on 16 vCPUs (AMD EPYC, Intel Xeon).", "r²SCAN optical spectrum in VASP, 4 runs (99 to 101 atoms): 282 to 1,017 s each on 16 vCPUs (AMD EPYC).", "r²SCAN response to a field in VASP (again, by damped steps, as the Born charges had missed their sum rule), 2 runs (99 to 101 atoms): 959 to 4,620 s each on 16 vCPUs (AMD EPYC)."]}